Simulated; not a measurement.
{"formula": "KNaWCl6", "space_group": "P-31c", "property": "refractive index and optical absorption", "method": {"name": "r²SCAN+U+rVV10 by independent particles, moved to HSE06's gap, without excitons, local fields, phonons or spin–orbit coupling", "program": "dft", "known_error": "We have no test on magnets, and in our tests on 54 other crystals with direct gaps over 1.2 eV, it missed the refractive index measured below the gap by 3% on average."}, "notes": ["In a magnet one shift for all transitions is crude, and those within an ion's own shell, which colour many such crystals, are missing. If p, d or f levels of W form a band edge, spin–orbit coupling mixes them, which can brighten a weak or forbidden transition, though not one that parity forbids.", "Spin–orbit coupling, which is left out, may change the gap and this spectrum.", "The onsets share the error of HSE06's gap. In our one test on a magnet of a 4d or 5d metal HSE06's gap was about 2 eV wider than the measured one, and in 44 magnetic insulators of 3d metals it missed by 0.7 eV on average.", "The remaining notes are on the crystal's structure and ground state.", "The magnetic orders were compared without spin–orbit coupling, which is strong on W, and can change which is lowest.", "r²SCAN+U+rVV10 can choose the wrong magnetic order, or give one to a crystal that really has none."], "caution": "The crystal's structure or ground state is in some doubt; see the notes after the results.", "values": {"refractive_index_at_long_wavelengths": 1.82, "electronic_permittivity": 3.3, "refractive_index_at_589_nm": 1.88, "birefringence_at_long_wavelengths": 0.013, "birefringence_at_589_nm": 0.003, "abbe_number": null, "onset_of_direct_absorption_at_1_per_μm_eV": 1.55, "onset_above_band_gap_eV": 0.22, "onset_of_direct_absorption_at_10_per_μm_eV": 3.17, "direct_absorption_at_589_nm_per_μm": 0, "efficiency_of_an_ideal_solar_cell_0.5_μm_thick_by_direct_absorption_percent": 9.7}, "structure": {"cell": {"a": 6.817, "c": 12.649}, "sites": [["K", "2b", 0, 0, 0], ["Na", "2c", "1/3", "2/3", 0.25], ["W", "2d", "2/3", "1/3", 0.25], ["Cl", "12i", 0.0407, 0.3858, 0.6398]], "relaxed_in": "r²SCAN+U+rVV10 (U = 3 eV on W)", "starting_structure": "a calculated one from the Alexandria database"}, "ground_state": {"method": "r²SCAN+U+rVV10", "program": "dft", "energy_above_hull_meV_per_atom": 38, "magnetic_order": "ferromagnetic", "kind_of_order_is_decided_in_this_method": false}, "notes_on_the_results": {"notes": ["Every transition is moved down by 0.29 eV, which makes the least direct gap 1.42 eV, as in HSE06. The band gap in HSE06 is 1.33 eV, and without phonons nothing is absorbed between the two.", "The transition across r²SCAN+U+rVV10's least direct gap, at Γ, is forbidden or nearly so: its Kane energy 2|p|²/m is under 0.01 eV. The first transition at that point whose mean Kane energy is 1 eV or more lies 1.66 eV higher.", "The polarisations' onsets lie close together: their spread, from where one reaches 1 per μm to where all do, is 0.04 eV.", "Up to 8 eV, the mean ε₂, smoothed by 0.1 eV, has 7 peaks, of which the lowest in energy and the most prominent are 0.21 at 1.6 eV, 2.3 at 5.2 eV, 2.4 at 6.3 eV and 4.2 at 7.3 eV.", "The mean index rises by 0.1306 from 656 to 486 nm, for an Abbe number of 6.7, which doesn't count, since the crystal absorbs at or near those wavelengths.", "Sunlight (AM1.5G) offers 35.3 mA/cm² above the band gap of 1.33 eV, of which a film 500 nm thick on a mirror, with no reflection at its front, absorbs 10.6 by direct transitions. With only the radiative loss of a perfect absorber with that gap, a film's efficiency would be 9.7%.", "The remaining notes are on the crystal's structure and ground state.", "The magnetic order is undecided, since the lowest states are too close to rank with confidence.", "The gap depends on the order: in r²SCAN+U+rVV10 and on the same k-points, another state, with opposed spins and no net moment, has a gap that is 0.20 eV wider.", "The gap in r²SCAN+U+rVV10 may be too narrow, but a U on Mo or W can also open a gap in a crystal that is really a metal."]}, "run_times": {"this_property": ["HSE06 single point with band energies (18 atoms, 18 k-points, bands at 2 k-points, spin-polarised): 53 s on 16 vCPUs (Intel Xeon).", "HSE06 single point with band energies (18 atoms, 18 k-points, bands at 2 k-points, spin-polarised): 49 s on 32 vCPUs (Intel Xeon).", "PBEsol+U single point, 2 runs (18 atoms, 12 k-points, spin-polarised): 12 to 15 s each on 4 vCPUs (Intel Xeon).", "PBEsol+U search for the lowest filling of the orbitals (18 atoms, 12 k-points, spin-polarised, light settings): 93 s on 4 vCPUs (Intel Xeon).", "r²SCAN+U+rVV10 single point with independent-particle optics (18 atoms, 108 k-points, 177 bands, k·p interpolation between the k-points, spin-polarised): 56 s on 16 vCPUs (Intel Xeon).", "r²SCAN+U+rVV10 single point with independent-particle optics (18 atoms, 108 k-points, 1 k-point for the optics, 44 empty bands, spin-polarised): 26 s on 16 vCPUs (Intel Xeon).", "Together these used 70 vCPU-minutes."]}}